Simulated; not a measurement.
{"property": "binding energies and charge levels of a defect pair", "host": "bixbyite Y₂O₃", "formula": "Y2O3", "space_group": "Ia-3", "defect": "F on a site of O next to a vacancy of O", "symbol": "F_O–v_O", "method": "The defects' values and the gaps are calculated by DFT, and not measured. The main ones are the hybrid HSE06's, with PBE0's and r²SCAN's beside them where those were obtained. The program is the DFT code, a plane-wave PAW code, at 420 eV, with one mean-value k-point in each supercell. In every functional the cell is held at r²SCAN's lattice, and the host's sites and the distances between them are r²SCAN's. At each charge r²SCAN relaxed many starts in the small cell (sites, bonds made or broken, spins and random moves), and the best of those in the main cell. HSE06 then relaxed the best few at the charges that might be stable, with further starts where a carrier might settle on one atom. PBE0, whose gap is wider, relaxed HSE06's lowest states again. Charged cells have Kumagai and Oba's correction (Phys. Rev. B 89, 195205), by our own code, with the static permittivity. Band edges are the perfect crystal's in the same functional, a hybrid's from a coarse mesh plus r²SCAN's change to a fine one, and they aren't shifted to the measured gap. As a check of the size, r²SCAN's lowest structures were relaxed again in the large cell. There is no spin–orbit coupling, dispersion term or vibrational energy. Each run's spin is collinear and fixed. Open shells with no net spin were tried only on dangling bonds in a covalent crystal, or where some moments had turned over by themselves. Holes on separate anions were mostly tried only with parallel spins, so their net spin is undecided.", "known_error": "Against 60 measured levels of pairs, most of them in Si and none a deep one in an oxide, this method's HSE06 missed by 0.09 eV on average and by at most 0.42, so close levels or spins may be in the wrong order, and 14 of the 60 came out metastable or at or beyond a band's edge. Against 18 measured binding energies HSE06 missed by 0.21 eV on average and by at most 0.74, nearly always binding too strongly. Other functionals' values weren't checked against measurements. Levels in wide-gap oxides and nitrides are probably less sure, since they move with the share of exact exchange. The large cell moved about 95% of r²SCAN's levels and bindings by 0.09 eV or less, though it tends to move a layered host's further. Searching 61 defects again, with three times the random moves, found a lower state in HSE06 for 5 of them, by 0.2 to 0.5 eV, and at 7 of 183 stable charges.", "definitions": "The two parts are nearest neighbours of their kinds of site, except where an atom has left its site and joins them, and an interstitial lies beside its partner or on an atom beside it. A binding energy is the separate parts' energy less the pair's, so it's positive where they attract. At a fixed charge the parts share it in the cheapest way that their counted states allow, which may leave a hole (h⁺) or an electron (e⁻) to the crystal. At a given Fermi level each has its own stable charge, and electrons come and go at that level. A neutral defect is the lowest of its neutral state and its charged ones with their carriers given to the crystal, at the band's edge or self-trapped. Each charge has the lowest sites, shape and spin that were found for it, so a level may join states on unlike sites. Levels are thermodynamic. Stable charges, structures and unlabelled values are HSE06's. A level at or just beyond an edge is of a localised state, and may lie inside the real gap, above all where HSE06's is too narrow. Another functional's values are for the same charges, from its own valence band, and may lie outside its own gap. They're left out where no such state was obtained in it, or its lowest isn't counted. A state isn't counted if a carrier has over 30% of its weight spread on the far half of the atoms, so shallow, hydrogen-like levels are missing, and such a donor or acceptor shows as charged across the gap. Nor is one in which the host breaks down at an extreme charge, by joining its anions with more holes than the parts bring or by further atoms leaving their sites, though most that have a milder charge's shape do count, as do most pairs with v_O at +2. Such states weren't searched in full. A state's energy is its cell's less the perfect cell's, with its electrons exchanged at the valence band's top and no reservoir for its atoms. Its nearest atoms are in Å from its middle. An atom's moment is the spin in its share of the cell, which can be a neighbour's dangling bond's. A small v is a vacancy.", "notes_with_values_in_HSE06_unless_they_name_another_method": ["Some of these results are doubtful; see the notes after them."], "band_gap_eV": {"HSE06": 5.66, "PBE0": 6.38, "r2SCAN": 4.68}, "binding_energies": {"at_fixed_charge": [{"reaction": "F_O(+1) + v_O(+2) → F_O–v_O(+3)", "binding_eV": {"HSE06": -0.51, "PBE0": -0.51, "r2SCAN": -0.5, "r2SCAN_in_the_large_cell": -0.47}}, {"reaction": "F_O(+1) + v_O(+1) → F_O–v_O(+2)", "binding_eV": {"HSE06": -0.26, "PBE0": -0.26, "r2SCAN": -0.25, "r2SCAN_in_the_large_cell": -0.23}}, {"reaction": "F_O(+1) + v_O(0) → F_O–v_O(+1)", "binding_eV": {"HSE06": 0.05, "PBE0": 0.06, "r2SCAN": 0.06, "r2SCAN_in_the_large_cell": 0.06}}, {"reaction": "F_O(0) + v_O(0) → F_O–v_O(0)", "binding_eV": {"HSE06": 0.13, "PBE0": 0.13, "r2SCAN": 0.18, "r2SCAN_in_the_large_cell": 0.2}}, {"reaction": "F_O(-1) + v_O(0) → F_O–v_O(-1)", "binding_eV": {"HSE06": 0.05, "PBE0": 0.05, "r2SCAN": 0.05, "r2SCAN_in_the_large_cell": 0.04}}, {"reaction": "F_O(-1) + v_O(-1) → F_O–v_O(-2)", "binding_eV": {"HSE06": -0.04, "PBE0": -0.04, "r2SCAN": -0.06, "r2SCAN_in_the_large_cell": -0.11}}], "by_fermi_level_in_HSE06": [{"fermi_level": "the host's own trapped hole's", "reaction": "F_O(+1) + v_O(+2) → F_O–v_O(+3)", "binding_eV": {"HSE06": -0.51}}, {"fermi_level": "mid-gap", "reaction": "F_O(+1) + v_O(+2) + e⁻ → F_O–v_O(+2)", "binding_eV": {"HSE06": -0.48}}, {"fermi_level": "the conduction band's bottom", "reaction": "F_O(-1) + v_O(-1) → F_O–v_O(-2)", "binding_eV": {"HSE06": -0.04}}], "between_neutral_defects_in_HSE06": {"binding_eV": {"HSE06": 0.13}, "with_their_carriers_in_the_crystal": []}, "further_apart_in_r2SCAN": {"charge": 3, "about": "Some pairings beyond nearest neighbours, on the nearest pair's kinds of site, each relaxed once at its spin, with no search. A negative energy means that it's bound more strongly.", "pairings": [{"sites_apart_Å": 3.93, "energy_above_the_nearest_pair_eV": {"r2SCAN": 0.05}}, {"sites_apart_Å": 4.24, "energy_above_the_nearest_pair_eV": {"r2SCAN": 0.32}}, {"sites_apart_Å": 4.55, "energy_above_the_nearest_pair_eV": {"r2SCAN": 0.31}}, {"sites_apart_Å": 4.57, "energy_above_the_nearest_pair_eV": {"r2SCAN": 0.41}}, {"sites_apart_Å": 4.67, "energy_above_the_nearest_pair_eV": {"r2SCAN": -0.08}}, {"sites_apart_Å": 4.67, "energy_above_the_nearest_pair_eV": {"r2SCAN": -0.04}}, {"sites_apart_Å": 4.87, "energy_above_the_nearest_pair_eV": {"r2SCAN": -0.16}}, {"sites_apart_Å": 4.87, "energy_above_the_nearest_pair_eV": {"r2SCAN": -0.15}}]}}, "stable_charges_in_HSE06": [3, 2, 1, 0, -1, -2], "charge_transition_levels": [{"transition": "(+3/+2)", "above_valence_band_eV": {"HSE06": 2.8, "PBE0": 3.17, "r2SCAN": 2.0, "r2SCAN_in_the_large_cell": 2.06}, "below_conduction_band_in_HSE06_eV": 2.86}, {"transition": "(+2/+1)", "above_valence_band_eV": {"HSE06": 3.87, "PBE0": 4.25, "r2SCAN": 3.17, "r2SCAN_in_the_large_cell": 3.19}, "below_conduction_band_in_HSE06_eV": 1.79}, {"transition": "(+1/0)", "above_valence_band_eV": {"HSE06": 5.01, "PBE0": 5.4, "r2SCAN": 4.18, "r2SCAN_in_the_large_cell": 4.17}, "below_conduction_band_in_HSE06_eV": 0.65}, {"transition": "(0/-1)", "above_valence_band_eV": {"HSE06": 5.17, "PBE0": 5.54, "r2SCAN": 4.46, "r2SCAN_in_the_large_cell": 4.48}, "below_conduction_band_in_HSE06_eV": 0.49}, {"transition": "(-1/-2)", "above_valence_band_eV": {"HSE06": 5.48, "PBE0": 5.87, "r2SCAN": 4.66, "r2SCAN_in_the_large_cell": 4.68}, "below_conduction_band_in_HSE06_eV": 0.18}], "levels_at_or_just_beyond_an_edge_in_HSE06": [{"transition": "(-2/-3)", "above_valence_band_eV": {"HSE06": 5.77, "PBE0": 6.17, "r2SCAN": 4.96, "r2SCAN_in_the_large_cell": 4.96}, "below_conduction_band_in_HSE06_eV": -0.11, "below_conduction_band_in_PBE0_eV": 0.21}], "parts_alone": {"F_O": {"stable_charges_in_HSE06": [1, -1], "charge_transition_levels": [{"transition": "(+1/-1)", "above_valence_band_eV": {"HSE06": 5.08, "PBE0": 5.47, "r2SCAN": 4.32, "r2SCAN_in_the_large_cell": 4.31}, "below_conduction_band_in_HSE06_eV": 0.57}], "levels_of_metastable_charges_between": [{"transition": "(+1/0)", "above_valence_band_eV": {"HSE06": 5.08, "PBE0": 5.47, "r2SCAN": 4.3, "r2SCAN_in_the_large_cell": 4.31}, "below_conduction_band_in_HSE06_eV": 0.58}, {"transition": "(0/-1)", "above_valence_band_eV": {"HSE06": 5.09, "PBE0": 5.46, "r2SCAN": 4.33, "r2SCAN_in_the_large_cell": 4.31}, "below_conduction_band_in_HSE06_eV": 0.57}]}, "v_O": {"stable_charges_in_HSE06": [2, 1, 0, -1], "charge_transition_levels": [{"transition": "(+2/+1)", "above_valence_band_eV": {"HSE06": 3.05, "PBE0": 3.42, "r2SCAN": 2.26, "r2SCAN_in_the_large_cell": 2.3}, "below_conduction_band_in_HSE06_eV": 2.61}, {"transition": "(+1/0)", "above_valence_band_eV": {"HSE06": 4.18, "PBE0": 4.56, "r2SCAN": 3.48, "r2SCAN_in_the_large_cell": 3.49}, "below_conduction_band_in_HSE06_eV": 1.47}, {"transition": "(0/-1)", "above_valence_band_eV": {"HSE06": 5.39, "PBE0": 5.78, "r2SCAN": 4.55, "r2SCAN_in_the_large_cell": 4.53}, "below_conduction_band_in_HSE06_eV": 0.27}], "levels_at_or_just_beyond_an_edge_in_HSE06": [{"transition": "(-1/-2)", "above_valence_band_eV": {"HSE06": 5.86, "PBE0": 6.26, "r2SCAN": 5.12, "r2SCAN_in_the_large_cell": 5.13}, "below_conduction_band_in_HSE06_eV": -0.2, "below_conduction_band_in_PBE0_eV": 0.12}]}}, "states": [{"method": "HSE06", "charge": 3, "stable_for_fermi_levels_eV": [0.0, 2.8], "net_spin_μB": 0, "structure": "One F lies on a 4-fold site of O, with 4 Y at 2.35 to 2.49 Å and 5 O at 2.88 to 3.01 Å. A 4-fold site of O is empty, 3.74 Å from the F.", "energy_eV": {"HSE06": 320.062}, "of_which_Kumagai_Oba_correction_eV": 0.962, "nearest_atoms": ["F 0.15 -1.42 -1.21", "Y -1.38 0.24 -0.56", "Y 1.90 -2.48 -0.01", "Y -1.26 -2.46 -2.83", "Y 1.52 -0.04 -2.76", "Y -1.27 3.09 2.73", "Y 1.24 3.04 -0.14", "Y 1.68 0.51 2.77", "O 0.30 1.45 -1.40", "O 0.22 1.84 3.88", "O 2.57 1.80 1.15", "O 0.30 4.18 1.52", "O -2.65 -1.01 -1.71", "O 2.98 -0.92 -1.32", "O -0.15 -0.88 -4.02", "O -2.11 -0.75 1.20", "O 0.20 -3.40 1.06"], "next_state_found": {"method": "HSE06", "higher_by_eV": {"HSE06": 0.03}, "net_spin_μB": 0, "structure": "One F lies on a 4-fold site of O, with 4 Y at 2.36 to 2.47 Å and 5 O at 2.83 to 3.03 Å. A 4-fold site of O is empty, 3.43 Å from the F."}}, {"method": "HSE06", "charge": 2, "stable_for_fermi_levels_eV": [2.8, 3.87], "net_spin_μB": 1, "structure": "One F lies on a 4-fold site of O, with 4 Y at 2.36 to 2.48 Å and 5 O at 2.86 to 3.02 Å. A 4-fold site of O is empty, 3.72 Å from the F. Its largest moments, in μB, are 0.23 on Y, 0.19 on Y, 0.17 on Y and 0.12 on Y.", "energy_eV": {"HSE06": 322.859}, "of_which_Kumagai_Oba_correction_eV": 0.404, "nearest_atoms": ["F -0.15 1.41 -1.21", "Y 1.34 -0.29 -0.47", "Y -1.89 2.47 0.00", "Y 1.27 2.45 -2.82", "Y 1.25 -3.00 2.67", "Y -1.57 -0.55 2.68", "Y -1.18 -2.97 -0.12", "Y -1.51 0.05 -2.77", "O -0.28 -1.45 -1.55", "O -0.20 -1.85 3.98", "O -2.65 -1.83 1.12", "O -0.30 -4.21 1.53", "O 2.63 1.00 -1.68", "O -2.98 0.92 -1.33", "O 0.15 0.90 -4.04", "O -0.19 3.41 1.06", "O 2.21 0.86 1.18"], "next_state_found": {"method": "HSE06", "higher_by_eV": {"HSE06": 0.1}, "net_spin_μB": 1, "structure": "One F lies on a 4-fold site of O, with 4 Y at 2.31 to 2.51 Å and 4 O at 2.87 to 2.95 Å. A 4-fold site of O is empty, 3.03 Å from the F. Its largest moments, in μB, are 0.25 on Y, 0.18 on Y, 0.16 on Y and 0.11 on Y."}}, {"method": "HSE06", "charge": 1, "stable_for_fermi_levels_eV": [3.87, 5.01], "net_spin_μB": 0, "structure": "One F lies on a 4-fold site of O, with 4 Y at 2.36 to 2.42 Å and 4 O at 2.82 to 2.89 Å. A 4-fold site of O is empty, 3.14 Å from the F.", "energy_eV": {"HSE06": 326.731}, "of_which_Kumagai_Oba_correction_eV": 0.083, "nearest_atoms": ["F 1.05 1.17 -0.02", "Y -0.05 -0.04 -1.72", "Y 0.03 -2.69 1.44", "Y -2.71 -0.29 1.44", "Y -2.35 -2.70 -1.27", "Y 2.72 0.30 1.46", "Y 2.35 2.72 -1.30", "Y -0.07 2.71 1.46", "O 1.49 1.27 -2.80", "O 3.86 1.59 -0.08", "O 1.48 3.98 0.35", "O -1.39 -1.60 2.84", "O -1.50 -3.99 0.35", "O -3.90 -1.61 -0.08", "O 1.37 1.59 2.82", "O -1.49 -1.28 -2.84"], "next_state_found": {"method": "HSE06", "higher_by_eV": {"HSE06": 0.02}, "net_spin_μB": 0, "structure": "One F lies on a 4-fold site of O, with 4 Y at 2.35 to 2.45 Å and 4 O at 2.85 to 2.89 Å. A 4-fold site of O is empty, 3.46 Å from the F."}}, {"method": "HSE06", "charge": 0, "stable_for_fermi_levels_eV": [5.01, 5.17], "net_spin_μB": 1, "structure": "One F lies on a 4-fold site of O, with 4 Y at 2.33 to 2.58 Å and 4 O at 2.83 to 2.93 Å. A 4-fold site of O is empty, 3.53 Å from the F. Its largest moments, in μB, are 0.29 on Y and 0.10 on Y.", "energy_eV": {"HSE06": 331.738}, "of_which_Kumagai_Oba_correction_eV": 0, "nearest_atoms": ["F -0.26 1.24 -1.23", "Y 1.57 0.28 0.31", "Y -1.24 -2.63 0.14", "Y 1.17 -2.62 2.86", "Y -1.28 -0.04 -2.88", "Y -1.24 0.05 2.50", "Y -1.26 2.76 0.26", "Y 1.12 2.73 -2.50", "O 0.26 1.30 -4.01", "O -0.19 -4.05 1.56", "O 0.26 4.03 -0.86", "O 0.18 1.61 1.62", "O -2.58 -1.56 1.66", "O -0.19 -1.13 4.09", "O 2.65 1.62 -1.29", "O -2.32 -1.11 -1.24"], "next_state_found": {"method": "HSE06", "higher_by_eV": {"HSE06": 0.04}, "net_spin_μB": 1, "structure": "One F lies on a 4-fold site of O, with 4 Y at 2.31 to 2.41 Å and 4 O at 2.77 to 2.87 Å. A 4-fold site of O is empty, 3.22 Å from the F. Its largest moments, in μB, are 0.20 on Y, 0.11 on Y and 0.10 on Y."}}, {"method": "HSE06", "charge": -1, "stable_for_fermi_levels_eV": [5.17, 5.48], "net_spin_μB": 0, "structure": "One F lies between the sites, with 4 Y at 2.29 to 2.41 Å and 5 O at 2.57 to 2.65 Å. A 4-fold site of O is empty, 2.37 Å from the F. A 4-fold site of O is empty, 3.85 Å from the F. The two empty sites are 5.69 Å apart.", "energy_eV": {"HSE06": 336.904}, "of_which_Kumagai_Oba_correction_eV": 0.135, "nearest_atoms": ["F 0.07 0.97 0.01", "Y 1.33 -0.25 -1.53", "Y 1.30 2.34 1.38", "Y -0.88 -2.97 -1.25", "Y -3.93 -2.92 1.47", "Y 4.10 0.03 1.47", "Y -3.96 -0.20 -0.92", "Y 3.74 2.40 -1.23", "Y -1.16 -0.52 1.38", "Y -1.53 2.32 -1.17", "O 0.32 -1.59 0.01", "O 0.00 1.38 -2.53", "O 0.00 3.57 -0.08", "O -0.12 1.01 2.62", "O -2.54 0.98 0.42", "O 2.87 3.72 0.38", "O 2.87 1.01 -2.79", "O 2.77 1.34 2.88", "O -2.85 -1.42 2.76", "O -5.37 -1.53 0.39", "O 5.34 1.35 -0.05", "O -2.50 -4.00 -2.42"], "next_state_found": {"method": "HSE06", "higher_by_eV": {"HSE06": 0.05}, "net_spin_μB": 0, "structure": "One F lies between the sites, with 4 Y at 2.33 to 2.43 Å and 4 O at 2.58 to 2.66 Å. A 4-fold site of O is empty, 2.33 Å from the F. A 4-fold site of O is empty, 2.41 Å from the F. The two empty sites are 3.12 Å apart."}}, {"method": "HSE06", "charge": -2, "stable_for_fermi_levels_eV": [5.48, 5.66], "net_spin_μB": 1, "structure": "One F lies between the sites, with 4 Y at 2.33 to 2.35 Å and 6 O at 2.57 to 2.62 Å. A 4-fold site of O is empty, 3.77 Å from the F. A 4-fold site of O is empty, 6.00 Å from the F. The two empty sites are 3.46 Å apart. Its largest moments, in μB, are 0.32 on Y.", "energy_eV": {"HSE06": 342.383}, "of_which_Kumagai_Oba_correction_eV": 0.467, "nearest_atoms": ["F 1.74 0.85 -2.47", "Y 0.65 -0.11 1.52", "Y -2.18 -0.39 -1.61", "Y -2.13 -3.01 1.35", "Y 0.25 -3.01 4.07", "Y -2.14 2.30 1.42", "Y 3.08 2.19 -3.82", "Y 0.25 2.23 -1.32", "Y -2.13 -0.35 3.70", "Y 3.10 -0.31 -0.96", "Y 0.57 -0.67 -3.83", "O 2.17 -1.68 -2.53", "O -0.80 0.88 -2.88", "O 1.75 1.29 0.08", "O 1.78 3.46 -2.39", "O 1.65 0.88 -5.08", "O 4.35 0.77 -2.51", "O -1.09 -4.46 2.77", "O -3.48 -1.97 2.87", "O -0.64 3.63 0.36", "O -0.74 1.23 2.87", "O -1.10 -1.53 5.32"], "next_state_found": {"method": "HSE06", "higher_by_eV": {"HSE06": 0.09}, "net_spin_μB": 1, "structure": "One F lies between the sites, with 4 Y at 2.29 to 2.40 Å and 5 O at 2.56 to 2.64 Å. A 4-fold site of O is empty, 2.38 Å from the F. A 4-fold site of O is empty, 3.85 Å from the F. The two empty sites are 5.89 Å apart. Its largest moments, in μB, are 0.12 on Y."}}, {"method": "HSE06", "charge": -3, "stable_for_fermi_levels_eV": null, "net_spin_μB": 2, "structure": "One F lies between the sites, with 4 Y at 2.32 to 2.35 Å and 6 O at 2.58 to 2.61 Å. A 4-fold site of O is empty, 3.77 Å from the F. A 4-fold site of O is empty, 3.77 Å from the F. The two empty sites are 3.70 Å apart. Its largest moments, in μB, are 0.34 on Y, 0.19 on Y, 0.16 on Y and 0.10 on Y.", "energy_eV": {"HSE06": 348.155}, "of_which_Kumagai_Oba_correction_eV": 0.977}, {"method": "HSE06", "charge": -5, "stable_for_fermi_levels_eV": null, "net_spin_μB": 2, "structure": "One F lies 0.79 Å from a 4-fold site of O, with 3 Y at 2.23 to 2.42 Å and 3 O at 2.70 to 2.88 Å. A 4-fold site of O is empty, 3.49 Å from the F. Its largest moments, in μB, are 0.28 on Y and 0.11 on Y.", "energy_eV": {"HSE06": 360.908}, "of_which_Kumagai_Oba_correction_eV": 2.595}], "search": {"charges_tried": [-5, -4, -3, -2, -1, 0, 1, 2, 3], "r2SCAN_relaxations_in_the_small_cell": 614, "r2SCAN_relaxations_in_the_main_cell": 65, "HSE06_relaxations": 29}, "host_crystal": {"lattice": "relaxed in r²SCAN", "primitive_cell_Å": ["5.3046 5.3046 5.3046", "5.3046 -5.3046 -5.3046", "-5.3046 5.3046 -5.3046"], "atoms_Å": ["Y 0.0000 0.0000 0.0000", "Y 0.0000 5.3046 0.0000", "Y 0.0000 0.0000 -5.3046", "Y 5.3046 0.0000 0.0000", "Y -2.3069 5.3046 -2.6523", "Y 7.6115 0.0000 -2.6523", "Y 2.3069 0.0000 -2.6523", "Y 2.9977 5.3046 -2.6523", "Y 2.6523 2.9977 0.0000", "Y 2.6523 2.3069 -5.3046", "Y 7.9569 2.3069 0.0000", "Y -2.6523 2.9977 -5.3046", "Y 0.0000 2.6523 -7.6115", "Y 5.3046 2.6523 2.3069", "Y 5.3046 2.6523 -2.9977", "Y 0.0000 2.6523 -2.3069", "O 1.0434 1.4936 -3.9266", "O 4.2612 3.8110 -1.3780", "O -1.0434 3.8110 -3.9266", "O 6.3480 1.4936 -1.3780", "O 1.0434 9.1156 -1.3780", "O 4.2612 -3.8110 -3.9266", "O -1.0434 6.7981 -1.3780", "O 6.3480 -1.4936 -3.9266", "O 1.3780 6.3480 -3.8110", "O 3.9266 -1.0434 -1.4936", "O 1.3780 4.2612 -1.4936", "O 3.9266 1.0434 -3.8110", "O 3.9266 6.3480 3.8110", "O 1.3780 -1.0434 -9.1156", "O 3.9266 4.2612 1.4936", "O 1.3780 1.0434 -6.7981", "O 1.4936 6.6826 1.0434", "O 3.8110 -1.3780 -6.3480", "O 3.8110 6.6826 -1.0434", "O 1.4936 -1.3780 -4.2612", "O 3.8110 3.9266 -4.2612", "O 1.4936 1.3780 -1.0434", "O 1.4936 3.9266 -6.3480", "O 3.8110 1.3780 1.0434"], "static_permittivity_in_r2SCAN_xx_yy_zz": [12.8, 12.8, 12.8], "supercells": {"small": {"atoms": 80, "nearest_image_Å": 10.6}, "main": {"atoms": 160, "nearest_image_Å": 15, "matrix": [[-1, 1, 0], [0, -1, 1], [1, 2, 1]], "k_point": [-0.02, -0.23, -0.25]}, "large": {"atoms": 320, "nearest_image_Å": 18.4}}}, "notes_on_the_results": {"notes_with_values_in_HSE06_unless_they_name_another_method": ["F_O–v_O(-1) has rearranged so that its parts' sites are 5.69 Å apart, against 2.92 Å for the nearest such sites, so its binding and levels aren't those of a plain pair on nearest sites. One on neighbouring sites was 0.05 eV higher.", "In HSE06 the host traps a hole by itself, 0.13 eV from the band's edge, so a further one that a defect holds no more than 0.05 eV deeper isn't counted."]}, "run_times": ["search of many r²SCAN relaxations, four at a time, in the small cell, 14 runs (79 to 80 atoms): 961 to 3,548 s each on 16 vCPUs (AMD EPYC, Intel Xeon).", "r²SCAN relaxation, in the main cell, 74 runs: 56 to 631 s each on 8 vCPUs (AMD EPYC, Intel Xeon).", "HSE06 band edges, in the primitive cell (40 atoms): 18 s on 32 vCPUs (AMD EPYC).", "r²SCAN band edges, in the primitive cell, 2 runs (40 atoms): 7 to 10 s each on 32 vCPUs (AMD EPYC).", "HSE06 relaxation, in the main cell, 30 runs: 6 to 45 s each on one H100.", "r²SCAN relaxation, in the large cell, 8 runs: 5 to 19 s each on one H100.", "PBE0 relaxation, in the main cell, 8 runs: 6 to 14 s each on one H100.", "PBE0 band edges, in the primitive cell (40 atoms): 13 s on 32 vCPUs (AMD EPYC)."]}